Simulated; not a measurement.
{"series": "The residual resistivity of TiSi2 (C54) with Ag on sites of Ti", "what_changes": "their number", "about": "These values are gathered from the members' own records, and the series may have further members that aren't given here. A pair of members is compared in the methods that have both. The methods disagree on it if two put it in opposite orders, each by more than any stated margin, and it's otherwise too close to tell if one is within that margin. Signs are counted likewise. A percentage is null where the mean size is within the margin. Agreement between methods doesn't show that they're right.", "quantities": [{"quantity": "the residual resistivity, in µΩ·cm", "methods_and_checks": ["The Kubo–Greenwood formula on plane-wave DFT in VASP, with our own extrapolation from an added scattering rate η to none, in three random supercells of about 200 sites, with their atoms at rest after relaxations by a learned potential and then PBEsol. The cells' scatter leaves a value unsure by several per cent or more, in all the methods alike, so close members' order is unsure. We didn't calculate whether a crystal would hold so much disorder. We compared about 680 of our results with about 3 defects for each 100 sites, in PBEsol, with the dilute limit by another method and program, which they needn't match exactly. In hosts with ample carriers, about 530 defects with no spin gave a median of 0.99 times that limit, with four fifths between 0.78 and 1.22 times, and all between 0.3 and 2.5. Another 70 weak scatterers, whose limit is under 5 µΩ·cm, gave 0.8 to 2.3 times, and 34 that were run with spin 0.2 to 1.9. In semimetals and other hosts with few carriers, 46 gave 0.1 to 3.3 times. That leaves out the cases that we call unresolved and ten whose guests lay in another place, and no larger amount was compared. The functionals share these errors, so their spread is no bound on them. This method narrowly passed its lab check on crystals. r²SCAN (or PBEsol, for three with moments) was off by a factor of 1.32 on average, where our limit for passing is 1.35, against the measured residual resistivities of 21 crystals with 2 to 26% of vacancies or solutes. It gave 0.6 to 1.3 times the measured value, but 3.5 times for one nitride whose perfect crystal is unstable. It put in the right order all ten pairs that differ only in amount, and whose measured values differ by over 20%. None had interstitials or exchanged atoms, and none was of NiAl, TiN, Ru, Mo, Rh or Ir."], "members": [{"member": "2.9 for each 100 of all its sites, which is 9% of its Ti sites", "r²SCAN": 118.0, "PBEsol": 120.0, "LDA": 122.0}, {"member": "6.2 for each 100 of all its sites, which is 19% of its Ti sites", "r²SCAN": 176.0, "PBEsol": 178.0, "LDA": 180.0}, {"member": "11.9 for each 100 of all its sites, which is 36% of its Ti sites", "r²SCAN": 169.0, "PBEsol": 165.0, "LDA": 166.0}], "agreement": {"margin": 2.0, "all methods": {"on_each_member's_sign": {"agree": 3, "disagree": 0}, "on_each_pair's_order": {"agree": 3, "disagree": 0}}, "PBEsol against r²SCAN": {"on_each_member's_sign": {"agree": 3, "disagree": 0}, "on_each_pair's_order": {"agree": 3, "disagree": 0}, "mean_difference": 0.0, "mean_absolute_difference_as_percent_of_the_mean_size": 1.7, "mean_absolute_difference_in_changes_between_members_as_percent_of_their_mean_size": 10.3}, "LDA against r²SCAN": {"on_each_member's_sign": {"agree": 3, "disagree": 0}, "on_each_pair's_order": {"agree": 3, "disagree": 0}, "mean_difference": 1.67, "mean_absolute_difference_as_percent_of_the_mean_size": 2.4, "mean_absolute_difference_in_changes_between_members_as_percent_of_their_mean_size": 12.1}}}]}